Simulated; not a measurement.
{"formula": "Zr3Pd", "space_group": "Pm-3n", "property": "electric field gradients and quadrupole couplings", "method": {"name": "r²SCAN", "program": "dft", "known_error": "In our tests on 74 crystals, 83 quadrupole couplings of various elements lay typically 10% from the measured ones, and within 25% four times in five, though small ones can be far off."}, "notes": ["The gradients are for atoms at rest. Vzz is the tensor's principal value of largest size. A coupling is the size of eQVzz/h, for the isotope's tabulated quadrupole moment Q (Stone, IAEA, INDC(NDS)-0833, 2021)."], "values": {"sites": {"Zr": {"Vzz_1e21_V_per_m2": 13.8, "asymmetry": 0.0, "Vzz_axis": "along ⟨100⟩ (towards a neighbouring Zr)", "isotope": "91Zr", "quadrupole_coupling_size_MHz": 58.7, "highest_NQR_line_MHz": 17.6}, "Pd": {"Vzz_1e21_V_per_m2": 0.0}}}, "structure": {"cell": {"a": 5.473}, "sites": [["Zr", "6c", 0.25, 0, 0.5], ["Pd", "2a", 0, 0, 0]], "relaxed_in": "r²SCAN", "starting_structure": "a calculated one from the Alexandria database"}, "ground_state": {"method": "r²SCAN", "program": "dft", "energy_above_hull_meV_per_atom": 75, "magnetic_order": "none"}, "notes_on_the_results": {"notes": ["Among the atoms of Zr, Vzz lies along 3 different directions.", "The remaining notes are on the crystal's structure and ground state.", "Another structure of this formula, one from Alexandria in space group Cmcm, lies 50 meV per atom below the crystal."]}, "run_times": {"this_property": ["r²SCAN single point with electric field gradients, 2 runs (8 atoms): 17 s (1,372 k-points) and 18 s (2,916 k-points) on 4 vCPUs (Intel Xeon)."]}}